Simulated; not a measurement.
{"formula": "Zn0.9Cd0.1Te", "space_group": "P6_3mc", "property": "random alloy", "of": {"alloy": "Zn1-xCdxTe", "x": 0.1}, "method": {"name": "r²SCAN+rVV10 on a special quasirandom cell of 80 atoms, at 0 K and without the entropy of mixing; the gap is HSE06's without spin–orbit coupling, self-consistent on one k-point, plus what a dense mesh adds in the end members, and with degenerate band edges averaged", "program": "The DFT code, and icet 4.0 for the arrangement", "known_error": "In our tests on 14 alloys of tetrahedral semiconductors, the gap (with spin–orbit coupling, where that was calculated) was on average 0.2 eV narrower than the measured one (mostly at low temperature); and six alloys' interaction parameters lay on average 0.03 eV from those fitted to phase diagrams, usually above."}, "notes": ["The gap with spin–orbit coupling is HSE06's, less the 0.27 eV that the coupling takes from the end members' gaps in r²SCAN+rVV10, in proportion.", "The cell holds only 4 Cd atoms, so it is a rough stand-in for a random alloy, above all for the bowing.", "The distances are means over each shared site's 4 nearest atoms.", "The formation energy is relative to hcp Cd, hcp Zn and trigonal Te."], "structure": {"cell": {"a": 4.318, "c": 7.115}, "sites": [[{"Zn": 0.9, "Cd": 0.1}, "2b", "1/3", "2/3", 0], ["Te", "2b", "1/3", "2/3", 0.3733]], "relaxed_in": "r²SCAN+rVV10", "starting_structure": "one between the relaxed ZnTe and CdTe, both begun in the structure of ZnTe, which is a measured one from the Crystallography Open Database"}, "values": {"band_gap_eV": 2.24, "band_gap_with_spin_orbit_eV": 1.97, "gap_type": "direct", "valence_top_at": "Γ", "conduction_bottom_at": "Γ", "bowing_at_this_x_eV": 0.38, "end_members_gaps_in_this_structure_eV": {"ZnTe": 2.35, "CdTe": 1.61}, "mixing_energy_meV_per_atom": 4.0, "interaction_parameter_eV_per_shared_site": 0.09, "formation_energy_eV_per_atom": -0.523, "density_g_per_cm3": 5.71, "volume_Å3_per_atom": 28.72, "volume_above_vegards_law_percent": 0.0, "mean_nearest_neighbour_distances_Å": {"Zn–Te": 2.64, "Cd–Te": 2.79}}, "ground_state": {"method": "r²SCAN+rVV10", "program": "dft", "energy_above_hull_meV_per_atom": 10}, "notes_on_the_results": {"notes": ["Among measured and predicted phases the hull is of ZnTe (F-43m) and CdTe (F-43m), and lies 6 meV per atom below the end members in this structure, from which the mixing energy is taken.", "The structure is the supercell's average, in ZnTe's symmetry, and the atoms lie up to 0.19 Å from its sites. A learned potential took the relaxation's first steps, and DFT finished it."]}, "run_times": {"this_property": ["r²SCAN+rVV10 single point, 3 runs (4 atoms): from 4 s (108 k-points, spin-polarised) to 5 s (75 k-points) on 4 vCPUs (AMD EPYC), summing to 14 s.", "r²SCAN+rVV10 relaxation (4 atoms, 108 k-points, 5 steps): 7 s on 4 vCPUs (AMD EPYC 9R45).", "r²SCAN+rVV10 single point with band energies, 2 runs (4 atoms, 108 k-points): 5 s (bands at 3 k-points) and 8 s (bands at 64 k-points) on 4 vCPUs (AMD EPYC).", "r²SCAN+rVV10+SOC single point with band energies (4 atoms, 75 k-points, bands at 8 k-points): 9 s on 4 vCPUs (AMD EPYC).", "r²SCAN+rVV10+SOC single point with band energies (4 atoms, 75 k-points, with a search for the band edges over many further k-points): 5 s on 16 vCPUs (AMD EPYC).", "The learned potential PET-MAD, first guess at the structure, which DFT may not use (4 atoms): 17 s on 4 vCPUs (AMD EPYC).", "r²SCAN+rVV10 single point, 4 runs (4 atoms): from 8 s (75 k-points, spin-polarised) to 16 s (160 k-points) on 4 vCPUs (AMD EPYC), summing to 45 s.", "r²SCAN+rVV10 relaxation (4 atoms, 75 k-points, 5 steps): 10 s on 4 vCPUs (AMD EPYC).", "r²SCAN+rVV10 relaxation (80 atoms, 2×2×2 k-mesh, 4 steps): 2.0 min on 16 vCPUs (Intel Xeon).", "r²SCAN+rVV10 single point with band energies, 4 runs (4 atoms): from 6 s (75 k-points, bands at 3 k-points) to 10 s (75 k-points, bands at 60 k-points) on 4 vCPUs (AMD EPYC), summing to 30 s.", "r²SCAN+rVV10 single point with band energies (80 atoms, 1 k-point, bands at 1 k-point): 21 s on 16 vCPUs (AMD EPYC).", "The learned potential PET-MAD, relaxations of the shaken end members, with the choice of their supercell (80 atoms): 55 s on 4 vCPUs (AMD EPYC).", "HSE06 single point with band energies, 4 runs (4 atoms, bands at 3 k-points): from 11 s (108 k-points) to 21 s (144 k-points) on 16 vCPUs (AMD EPYC), summing to 63 s.", "icet and the learned potential PET-MAD, search for a special quasirandom structure, and its relaxation to start DFT from (80 atoms): 35 s on 4 vCPUs (AMD EPYC).", "r²SCAN+rVV10+SOC single point with band energies, 2 runs (4 atoms, 20 k-points, bands at 3 k-points): 12 to 17 s each on 4 vCPUs (AMD EPYC).", "HSE06 single point with unfolded bands (80 atoms, 1 k-point, bands at 1 k-point): 16 min on 32 vCPUs (AMD EPYC).", "Together these used 9.9 vCPU-hours.", "Of these, the runs added for a random alloy's supercell (methods run: r²SCAN+rVV10, a learned potential, HSE06, r²SCAN+rVV10+SOC) used 9.9 vCPU-hours.", "A calculation may also rest on runs that weren't added for it.", "Its runs, timed or not, include those on its pure end members."]}}